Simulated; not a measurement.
{"formula": "RbNaCoO3", "space_group": "C2/c", "property": "refractive index and optical absorption", "method": {"name": "r²SCAN+U by independent particles, moved to HSE06's gap, without excitons, local fields, phonons or spin–orbit coupling", "program": "dft", "known_error": "We have no test on magnets, and in our tests on 54 other crystals with direct gaps over 1.2 eV, it missed the refractive index measured below the gap by 3% on average."}, "notes": ["The onsets share the error of HSE06's gap. In our tests on 44 magnetic insulators of 3d metals, HSE06 missed the measured gap, mostly an edge of absorption, by 0.7 eV on average, and was usually too wide.", "Coordinates of k are in the reciprocal axes of the conventional cell.", "The remaining notes are on the crystal's structure and ground state.", "In our tests on oxides, the gap in r²SCAN with a U missed measured ones by 0.5 eV on average, and was about as often too wide as too narrow.", "r²SCAN+U can choose the wrong magnetic order, or give one to a crystal that really has none."], "caution": "Some of these results are doubtful; see the notes after them.", "values": {"refractive_index_at_long_wavelengths": 2.1, "electronic_permittivity": 4.43, "refractive_index_at_589_nm": 2.45, "refractive_index_at_589_nm_by_polarisation": {"at 17° from a": 2.26, "along b": 2.37, "at 12° from c": 2.71}, "birefringence_at_long_wavelengths": 0.377, "birefringence_at_589_nm": 0.453, "abbe_number": null, "onset_of_direct_absorption_at_1_per_μm_eV": 2.18, "onset_above_band_gap_eV": 0.04, "onset_of_direct_absorption_at_10_per_μm_eV": 2.47, "direct_absorption_at_589_nm_per_μm": 0, "efficiency_of_an_ideal_solar_cell_0.5_μm_thick_by_direct_absorption_percent": 18.2}, "structure": {"cell": {"a": 5.726, "b": 10.956, "c": 5.401, "beta": 95.42}, "sites": [["Rb", "4e", 0, 0.2398, 0.25], ["Na", "4e", 0, 0.9229, 0.25], ["Co", "4e", 0, 0.5516, 0.25], ["O", "4e", 0, 0.7102, 0.25], ["O", "8f", 0.2073, 0.4737, 0.5047]], "relaxed_in": "r²SCAN+U (U = 2.3 eV on Co)", "starting_structure": "a calculated one from the Alexandria database"}, "ground_state": {"method": "r²SCAN+U", "program": "dft", "energy_above_hull_meV_per_atom": 45, "magnetic_order": "antiferromagnetic"}, "notes_on_the_results": {"notes": ["Every transition is moved up by 1.18 eV, which makes the least direct gap 2.18 eV, as in HSE06. The band gap in HSE06 is 2.14 eV, and without phonons nothing is absorbed between the two.", "The transition across r²SCAN+U's least direct gap, at the zone-boundary point k = (0.5, 0.5, −0.5), is weak: its Kane energy 2|p|²/m is 0.02 eV, as a mean over polarisations. No transition at that point up to 3.0 eV higher has a mean Kane energy of 1 eV.", "Some polarisation reaches 1 per μm at 2.18 eV, and at 2.34 eV all of them do, a spread of 0.16 eV. The first polarisation lies along b and the last at 36° from c, 90° apart.", "Up to 9 eV, the mean ε₂, smoothed by 0.1 eV, has 7 peaks, of which the lowest in energy and the most prominent are 2.1 at 2.5 eV, 4.3 at 3.0 eV, 4.8 at 4.5 eV and 4.0 at 6.9 eV.", "The mean index rises by 0.0614 from 656 to 486 nm, for an Abbe number of 23.8, which doesn't count, since the crystal absorbs at or near those wavelengths.", "Sunlight (AM1.5G) offers 11.8 mA/cm² above the band gap of 2.14 eV, of which a film 500 nm thick on a mirror, with no reflection at its front, absorbs 10.8. With only the radiative loss of a perfect absorber with that gap, a film's efficiency would be 18.2%. That is as uncertain as the absorption near the edge.", "The shift exceeds the gap that it corrects, so the strength of the absorption near the edge is uncertain. Where that absorption is strong, the index is uncertain too, even at long wavelengths. In a magnet one shift for all transitions is crude, and those within an ion's own shell, which colour many such crystals, are missing."]}, "run_times": {"this_property": ["HSE06 single point with band energies (12 atoms, 45 k-points, bands at 6 k-points, spin-polarised): 48 s on 16 vCPUs (Intel Xeon).", "r²SCAN+U single point with independent-particle optics (12 atoms, 240 k-points, 100 bands, k·p interpolation between the k-points, spin-polarised): 99 s on 16 vCPUs (Intel Xeon).", "r²SCAN+U single point with independent-particle optics (12 atoms, 240 k-points, 1 k-point for the optics, 26 empty bands, spin-polarised): 79 s on 16 vCPUs (Intel Xeon).", "Together these used 60 vCPU-minutes."]}}